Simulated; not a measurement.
{"formula": "C32H32N6O2", "space_group": "P-1", "property": "electric field gradients and quadrupole couplings", "method": {"name": "r²SCAN+rVV10", "program": "dft", "known_error": "In our tests on 74 crystals, 83 quadrupole couplings of various elements lay typically 10% from the measured ones, and within 25% four times in five, though small ones can be far off."}, "notes": ["The gradients are for atoms at rest. Vzz is the tensor's principal value of largest size. A coupling is the size of eQVzz/h, for the isotope's tabulated quadrupole moment Q (Stone, IAEA, INDC(NDS)-0833, 2021). A site's number counts its element's sites in the structure's order.", "Our tests had no ²H, and no ¹⁴N in a molecule. Where water or a CH₃, NH₃ or NH₄ group turns, a measured coupling is an average, and can be far smaller.", "The remaining notes are on the crystal's structure and ground state.", "In a crystal of molecules, the gap in r²SCAN+rVV10 was typically 35 to 45% narrower than by G₀W₀ in our tests."], "caution": "The crystal's structure or ground state is in some doubt; see the notes after the results.", "structure": {"cell": {"a": 8.166, "b": 9.196, "c": 9.521, "alpha": 89.04, "beta": 69.04, "gamma": 80.92}, "sites": [["C", "2i", -0.0372, 0.238, 0.1754], ["C", "2i", -0.0172, 0.1499, 0.4673], ["C", "2i", -0.032, 0.306, 0.4189], ["C", "2i", 0.0895, 0.1679, 1.0271], ["C", "2i", 0.1658, 0.9194, 0.4756], ["C", "2i", 0.1516, 0.0679, 0.4424], ["C", "2i", 0.0948, 0.4485, 0.1986], ["C", "2i", 0.1781, 0.1604, 0.7701], ["C", "2i", 0.2239, 0.0513, 0.0227], ["C", "2i", 0.2567, 0.4904, 0.2182], ["C", "2i", 0.3153, 0.0447, 0.7543], ["C", "2i", 0.3142, 0.6223, 0.1626], ["C", "2i", 0.3383, 0.9886, 0.8841], ["C", "2i", 0.4452, 0.4402, 0.7482], ["C", "2i", 0.4659, 0.6565, 0.1786], ["C", "2i", 0.5125, 0.5677, 0.6952], ["H", "2i", 0.1001, 0.8476, 0.7548], ["H", "2i", -0.0187, 0.5382, 0.2484], ["H", "2i", 0.142, 0.6833, 0.8448], ["H", "2i", 0.036, 0.3711, 0.4692], ["H", "2i", 0.1728, 0.6409, 0.5428], ["H", "2i", 0.1566, 0.2066, 0.6712], ["H", "2i", 0.1176, 0.447, 0.078], ["H", "2i", 0.2969, 0.8574, 0.4575], ["H", "2i", 0.2383, 0.6946, 0.1085], ["H", "2i", 0.2363, 1.0126, 0.1274], ["H", "2i", 0.2895, 0.2273, 0.3516], ["H", "2i", 0.3267, 0.4167, 0.7327], ["H", "2i", 0.4032, 0, 0.644], ["H", "2i", 0.4489, 0.6467, 0.6367], ["H", "2i", 0.4451, 0.8984, 0.8754], ["H", "2i", 0.5147, 0.7576, 0.1358], ["O", "2i", 0.3027, 0.1272, 0.3933], ["N", "2i", 0.0669, 0.222, 0.9031], ["N", "2i", 0.0559, 0.3062, 0.2552], ["N", "2i", 0.3424, 0.3976, 0.2878]], "relaxed_in": "r²SCAN+rVV10", "starting_structure": "a measured one from the Crystallography Open Database"}, "values": {"sites": {"C1": {"Vzz_1e21_V_per_m2": 2.16, "asymmetry": 0.67}, "C2": {"Vzz_1e21_V_per_m2": 1.65, "asymmetry": 0.57}, "C3": {"Vzz_1e21_V_per_m2": 2.05, "asymmetry": 0.42}, "C4": {"Vzz_1e21_V_per_m2": 2.99, "asymmetry": 0.42}, "C5": {"Vzz_1e21_V_per_m2": 1.89, "asymmetry": 0.36}, "C6": {"Vzz_1e21_V_per_m2": -3.07, "asymmetry": 0.23}, "C7": {"Vzz_1e21_V_per_m2": 1.79, "asymmetry": 0.39}, "C8": {"Vzz_1e21_V_per_m2": 3.0, "asymmetry": 0.57}, "C9": {"Vzz_1e21_V_per_m2": 2.89, "asymmetry": 0.13}, "C10": {"Vzz_1e21_V_per_m2": 3.11, "asymmetry": 0.56}, "C11": {"Vzz_1e21_V_per_m2": 3.11, "asymmetry": 0.06}, "C12": {"Vzz_1e21_V_per_m2": 2.95, "asymmetry": 0.1}, "C13": {"Vzz_1e21_V_per_m2": 3.68, "asymmetry": 0.09}, "C14": {"Vzz_1e21_V_per_m2": 2.78, "asymmetry": 0.14}, "C15": {"Vzz_1e21_V_per_m2": 3.84, "asymmetry": 0.07}, "C16": {"Vzz_1e21_V_per_m2": 2.85, "asymmetry": 0.66}, "H1": {"Vzz_1e21_V_per_m2": 2.66, "asymmetry": 0.05, "isotope": "2H", "quadrupole_coupling_size_MHz": 0.184, "highest_NQR_line_MHz": 0.14}, "H2": {"Vzz_1e21_V_per_m2": 2.58, "asymmetry": 0.06, "isotope": "2H", "quadrupole_coupling_size_MHz": 0.178, "highest_NQR_line_MHz": 0.137}, "H3": {"Vzz_1e21_V_per_m2": 2.59, "asymmetry": 0.05, "isotope": "2H", "quadrupole_coupling_size_MHz": 0.179, "highest_NQR_line_MHz": 0.137}, "H4": {"Vzz_1e21_V_per_m2": 2.67, "asymmetry": 0.04, "isotope": "2H", "quadrupole_coupling_size_MHz": 0.185, "highest_NQR_line_MHz": 0.14}, "H5": {"Vzz_1e21_V_per_m2": 2.55, "asymmetry": 0.04, "isotope": "2H", "quadrupole_coupling_size_MHz": 0.176, "highest_NQR_line_MHz": 0.134}, "H6": {"Vzz_1e21_V_per_m2": 2.81, "asymmetry": 0.07, "isotope": "2H", "quadrupole_coupling_size_MHz": 0.194, "highest_NQR_line_MHz": 0.149}, "H7": {"Vzz_1e21_V_per_m2": 2.66, "asymmetry": 0.08, "isotope": "2H", "quadrupole_coupling_size_MHz": 0.184, "highest_NQR_line_MHz": 0.141}, "H8": {"Vzz_1e21_V_per_m2": 2.88, "asymmetry": 0.08, "isotope": "2H", "quadrupole_coupling_size_MHz": 0.199, "highest_NQR_line_MHz": 0.153}, "H9": {"Vzz_1e21_V_per_m2": 2.74, "asymmetry": 0.06, "isotope": "2H", "quadrupole_coupling_size_MHz": 0.19, "highest_NQR_line_MHz": 0.145}, "H10": {"Vzz_1e21_V_per_m2": 2.83, "asymmetry": 0.06, "isotope": "2H", "quadrupole_coupling_size_MHz": 0.196, "highest_NQR_line_MHz": 0.15}, "H11": {"Vzz_1e21_V_per_m2": 2.61, "asymmetry": 0.17, "isotope": "2H", "quadrupole_coupling_size_MHz": 0.181, "highest_NQR_line_MHz": 0.143}, "H12": {"Vzz_1e21_V_per_m2": 2.9, "asymmetry": 0.06, "isotope": "2H", "quadrupole_coupling_size_MHz": 0.2, "highest_NQR_line_MHz": 0.153}, "H13": {"Vzz_1e21_V_per_m2": 2.89, "asymmetry": 0.04, "isotope": "2H", "quadrupole_coupling_size_MHz": 0.2, "highest_NQR_line_MHz": 0.152}, "H14": {"Vzz_1e21_V_per_m2": 2.81, "asymmetry": 0.08, "isotope": "2H", "quadrupole_coupling_size_MHz": 0.194, "highest_NQR_line_MHz": 0.149}, "H15": {"Vzz_1e21_V_per_m2": 2.84, "asymmetry": 0.04, "isotope": "2H", "quadrupole_coupling_size_MHz": 0.196, "highest_NQR_line_MHz": 0.149}, "H16": {"Vzz_1e21_V_per_m2": 2.83, "asymmetry": 0.05, "isotope": "2H", "quadrupole_coupling_size_MHz": 0.195, "highest_NQR_line_MHz": 0.149}, "O": {"Vzz_1e21_V_per_m2": 15.1, "asymmetry": 0.59, "isotope": "17O", "quadrupole_coupling_size_MHz": 9.33, "highest_NQR_line_MHz": 2.64}, "N1": {"Vzz_1e21_V_per_m2": -9.7, "asymmetry": 0.33, "Vzz_axis": "at 58° to its shortest bond (to C)", "isotope": "14N", "quadrupole_coupling_size_MHz": 4.79, "highest_NQR_line_MHz": 3.99}, "N2": {"Vzz_1e21_V_per_m2": -12.3, "asymmetry": 0.01, "Vzz_axis": "at 74° to its shortest bond (to C)", "isotope": "14N", "quadrupole_coupling_size_MHz": 6.08, "highest_NQR_line_MHz": 4.58}, "N3": {"Vzz_1e21_V_per_m2": -8.7, "asymmetry": 0.2, "Vzz_axis": "at 59° to its shortest bond (to C)", "isotope": "14N", "quadrupole_coupling_size_MHz": 4.3, "highest_NQR_line_MHz": 3.44}}}, "ground_state": {"method": "r²SCAN+rVV10", "program": "dft", "energy_above_hull_meV_per_atom": 197, "magnetic_order": "none"}, "notes_on_the_results": {"notes": ["By Löwdin's projections, N1's p orbital along the axis of Vzz holds 1.62 electrons, and the two across it 1.15 each on average; N2's p orbital along the axis of Vzz holds 1.70 electrons, and the two across it 1.12 each on average; N3's p orbital along the axis of Vzz holds 1.56 electrons, and the two across it 1.17 each on average. These counts move charge from anions to cations, so they compare only between sites with like neighbours, and to about 0.03 electron. In our tests such counts followed large changes of a gradient, but not always those of about 10%.", "The remaining notes are on the crystal's structure and ground state.", "The crystal's relaxation moved far from the starting structure.", "Its volume ends 5% smaller than in the measured structure from which it began. The calculation leaves out thermal and zero-point expansion."]}, "run_times": {"this_property": ["r²SCAN+rVV10 single point with electric field gradients (72 atoms, 75 k-points): 29 s on 16 vCPUs (AMD EPYC).", "r²SCAN+rVV10 single point (72 atoms, 75 k-points): 53 s on 16 vCPUs (AMD EPYC).", "Together these used 22 vCPU-minutes."]}}